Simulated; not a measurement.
{"material": "amorphous Ge₀.₆Ga₀.₄O₁.₈ on 4H-SiC", "family": "amorphous insulators on GaN and silicon carbide", "design": {"channel": "4H-SiC", "host": "Ge", "guest": "Ga", "share": 0.4, "nitrogen": 0}, "what": "one cell of amorphous Ge₀.₆Ga₀.₄O₁.₈", "formula": "Ga16Ge24O72", "method": "Quenched from the melt with the learned potential PET-MAD, which also gave the vibrations, and relaxed with its cell in r²SCAN (our DFT code). The gap with vibrations is from one snapshot, so its difference from the gap at rest is noisy. A gap is at Γ. It passes over one filled level for every 20 anions, and up to as many empty ones that are spread over fewer than ten atoms. The optical permittivity is from r²SCAN in VASP.", "check_against_measurements": {"summary": "Barriers for holes were compared with 18 photoemission values from three groups, mostly of simple oxides on GaN. A change of insulator within one group's values was 0.63 eV off, against 1.03 eV for predicting no change, but among the metal oxides alone it was hardly better than predicting no change. Barriers for electrons failed the same check (1.6 eV off, no better than no change), and oxynitrides, the interface's own dipole and the other properties are unchecked.", "properties": {"barrier for holes": {"bar": "missed, with an error in a change of 0.63 eV, where 0.5 was allowed and predicting no change gives 1.03", "least_change_taken_as_resolved": "0.65 eV"}}, "failed": {"barrier for electrons": "an error in a change of 1.63 eV, against a bar of 0.50 and 1.60 for predicting no change"}}, "known_limit": "Against 12 measured cases on GaN and SiC, ten of this method's conduction edges were within about 0.8 eV, as often high as low. MgO's was about 3 eV too low, and that of an oxide of Al and Ti 1.5 eV too high. So a change in the barrier for electrons between insulators was no better than predicting none.", "caveats": ["By our own rule, a cell is partly crystallised if its cations' strongest Bragg peak is over half a perfect crystal's. Glassy ones have 0.15 to 0.4 of it, and some lie between.", "The hybrid's gaps of these glasses can miss those of real films by about 2 eV either way. Silica's is 9.9 eV against a measured 8.9 (Afanas'ev and Stesmans, 2000), and MgO's barriers on GaN are 2.3 eV for holes and 0.1 for electrons, against a measured 1.2 and 2.8 (Supardan and colleagues, 2019)."], "quench_ps": 14.7, "partly_crystallised": false, "density_g_cm3": 3.794, "optical_permittivity_zz": 2.73, "gap_ev": {"r2scan": 3.029, "hse06": 4.192, "dielectric_dependent_pbe0": 6.145, "dielectric_dependent_pbe0_with_vibrations": 5.868}, "cations": {"Ga": {"anions_around": 4.5, "median_bond_angstrom": 1.888}, "Ge": {"anions_around": 4.083, "median_bond_angstrom": 1.75}}, "largest_force_left_ev_angstrom": 0.04, "structure_from_learned_potential": {"lattice_angstrom": [[12.063, 0.0, 0.0], [0.0, 12.063, 0.0], [0.0, 0.0, 12.063]], "sites_fractional": [["O", 0.2735, 0.2428, 0.4066], ["O", 0.7497, 0.6903, 0.96], ["O", 0.1108, 0.6075, 0.7044], ["Ge", 0.9619, 0.4558, 0.4627], ["Ga", 0.2291, 0.678, 0.6559], ["O", 0.9845, 0.1495, 0.8004], ["O", 0.5263, 0.9452, 0.1959], ["Ge", 0.3225, 0.6993, 0.9143], ["Ga", 0.9437, 0.5323, 0.213], ["O", 0.2877, 0.9819, 0.1458], ["Ga", 0.8462, 0.2122, 0.7335], ["O", 0.3457, 0.8235, 0.9841], ["O", 0.151, 0.3377, 0.7935], ["Ga", 0.2498, 0.1255, 0.1975], ["Ga", 0.1844, 0.8556, 0.2656], ["Ga", 0.5007, 0.957, 0.8789], ["Ge", 0.8678, 0.0639, 0.1473], ["O", 0.3234, 0.7329, 0.7689], ["Ge", 0.9748, 0.6299, 0.6594], ["O", 0.5155, 0.0986, 0.8127], ["O", 0.3301, 0.8337, 0.3307], ["O", 0.5164, 0.2254, 0.4526], ["Ge", 0.5989, 0.0405, 0.1177], ["Ge", 0.0963, 0.7119, 0.0421], ["O", 0.1022, 0.7677, 0.3581], ["O", 0.8931, 0.2069, 0.1544], ["O", 0.1976, 0.8068, 0.5614], ["Ga", 0.3512, 0.121, 0.7913], ["O", 0.3495, 0.2706, 0.8418], ["O", 0.367, 0.0276, 0.9297], ["O", 0.9488, 0.9863, 0.2369], ["O", 0.0067, 0.9479, 0.4746], ["O", 0.6747, 0.2256, 0.6592], ["O", 0.3849, 0.1183, 0.2714], ["O", 0.1908, 0.1248, 0.831], ["Ge", 0.6283, 0.1797, 0.7878], ["Ge", 0.7358, 0.5746, 0.0459], ["O", 0.5471, 0.1737, 0.0926], ["O", 0.6016, 0.5717, 0.0995], ["O", 0.0175, 0.3982, 0.1447], ["O", 0.971, 0.7478, 0.573], ["Ga", 0.0461, 0.0777, 0.9268], ["O", 0.1615, 0.0039, 0.3111], ["O", 0.8924, 0.6501, 0.7768], ["O", 0.4035, 0.5093, 0.3807], ["O", 0.3089, 0.2153, 0.0698], ["Ge", 0.4401, 0.9969, 0.5958], ["Ge", 0.4741, 0.5295, 0.0492], ["O", 0.4376, 0.6192, 0.9421], ["O", 0.7499, 0.1466, 0.4394], ["Ge", 0.065, 0.8153, 0.4885], ["O", 0.4718, 0.3884, 0.0123], ["O", 0.3755, 0.5086, 0.7688], ["O", 0.8316, 0.3508, 0.7888], ["O", 0.517, 0.458, 0.5969], ["Ga", 0.331, 0.7754, 0.4744], ["Ga", 0.3879, 0.4887, 0.5263], ["O", 0.095, 0.4081, 0.4723], ["Ga", 0.2232, 0.2753, 0.9412], ["O", 0.4388, 0.8383, 0.564], ["O", 0.2137, 0.4405, 0.2484], ["Ge", 0.7155, 0.4009, 0.8554], ["O", 0.8321, 0.872, 0.8413], ["O", 0.9827, 0.1637, 0.3885], ["O", 0.1402, 0.1888, 0.6022], ["O", 0.4325, 0.3337, 0.2305], ["O", 0.1885, 0.6548, 0.9446], ["O", 0.8979, 0.0341, 0.0037], ["O", 0.9182, 0.5198, 0.5868], ["O", 0.1255, 0.2032, 0.2234], ["Ge", 0.8633, 0.7397, 0.886], ["Ge", 0.359, 0.4558, 0.2602], ["Ge", 0.4428, 0.2738, 0.0981], ["Ge", 0.3934, 0.1674, 0.415], ["O", 0.9733, 0.7508, 0.9835], ["O", 0.9612, 0.5528, 0.3557], ["Ga", 0.1875, 0.3017, 0.5145], ["Ge", 0.5145, 0.531, 0.7204], ["O", 0.5456, 0.8219, 0.8342], ["Ga", 0.2988, 0.3814, 0.7452], ["O", 0.398, 0.019, 0.4469], ["Ga", 0.7745, 0.9877, 0.913], ["O", 0.0808, 0.2134, 0.0017], ["O", 0.6275, 0.5074, 0.8088], ["O", 0.1633, 0.8049, 0.1254], ["Ga", 0.6282, 0.1534, 0.5273], ["Ge", 0.4622, 0.792, 0.7165], ["O", 0.916, 0.2071, 0.6044], ["Ge", 0.2687, 0.9453, 0.0055], ["O", 0.2916, 0.3869, 0.593], ["O", 0.6247, 0.2887, 0.8807], ["O", 0.2124, 0.419, 0.0017], ["O", 0.1298, 0.9587, 0.9677], ["O", 0.7687, 0.4498, 0.9814], ["O", 0.7303, 0.0434, 0.1772], ["O", 0.6301, 0.9853, 0.9816], ["Ge", 0.1532, 0.4641, 0.1206], ["O", 0.4053, 0.9345, 0.7318], ["O", 0.3755, 0.5543, 0.1526], ["O", 0.8634, 0.3552, 0.4267], ["Ge", 0.0252, 0.0314, 0.3567], ["Ge", 0.0272, 0.2516, 0.1343], ["Ga", 0.409, 0.963, 0.2882], ["O", 0.3213, 0.6341, 0.542], ["O", 0.0731, 0.5907, 0.128], ["O", 0.5258, 0.6687, 0.6754], ["Ge", 0.8708, 0.2159, 0.4687], ["O", 0.5817, 0.0222, 0.5874], ["O", 0.7564, 0.1066, 0.8169], ["O", 0.3648, 0.1183, 0.6377], ["O", 0.8221, 0.5894, 0.1585], ["Ge", 0.1076, 0.2067, 0.7373]]}, "structure_after_r2scan": {"lattice_angstrom": [[11.977, 0.363, 0.195], [0.363, 12.178, 0.316], [0.195, 0.316, 12.058]], "sites_fractional": [["O", 0.2628, 0.2453, 0.4031], ["O", 0.7516, 0.6795, 0.9475], ["O", 0.1332, 0.5846, 0.6935], ["Ge", 0.956, 0.4626, 0.4751], ["Ga", 0.2575, 0.6553, 0.6665], ["O", 0.9901, 0.1632, 0.8063], ["O", 0.5321, 0.941, 0.2021], ["Ge", 0.3163, 0.7043, 0.917], ["Ga", 0.9318, 0.5312, 0.219], ["O", 0.2804, 0.975, 0.1446], ["Ga", 0.8544, 0.2031, 0.7314], ["O", 0.3466, 0.8182, 0.9879], ["O", 0.147, 0.3499, 0.799], ["Ga", 0.2439, 0.1165, 0.1968], ["Ga", 0.1955, 0.8604, 0.2648], ["Ga", 0.5093, 0.9545, 0.8778], ["Ge", 0.8685, 0.0676, 0.147], ["O", 0.3223, 0.7439, 0.7714], ["Ge", 0.9944, 0.6253, 0.6656], ["O", 0.5193, 0.0987, 0.8132], ["O", 0.3406, 0.8388, 0.3369], ["O", 0.5049, 0.2305, 0.4422], ["Ge", 0.6023, 0.0326, 0.1162], ["Ge", 0.0909, 0.7166, 0.0568], ["O", 0.1184, 0.7726, 0.3654], ["O", 0.8856, 0.21, 0.1487], ["O", 0.2049, 0.8023, 0.571], ["Ga", 0.3579, 0.1295, 0.7925], ["O", 0.3503, 0.2801, 0.8363], ["O", 0.373, 0.0258, 0.9333], ["O", 0.957, 0.993, 0.2376], ["O", 0.0086, 0.9474, 0.4777], ["O", 0.6516, 0.2335, 0.6501], ["O", 0.3804, 0.1143, 0.266], ["O", 0.1984, 0.136, 0.8339], ["Ge", 0.6281, 0.1812, 0.7825], ["Ge", 0.7348, 0.56, 0.0309], ["O", 0.5485, 0.1664, 0.0868], ["O", 0.5974, 0.5566, 0.0823], ["O", 0.0111, 0.3988, 0.1524], ["O", 0.9814, 0.7445, 0.578], ["Ga", 0.0478, 0.0847, 0.9324], ["O", 0.1653, 0.007, 0.3142], ["O", 0.9298, 0.6504, 0.7949], ["O", 0.4089, 0.4937, 0.3715], ["O", 0.3078, 0.2118, 0.0669], ["Ge", 0.4397, 0.0045, 0.5971], ["Ge", 0.4707, 0.5185, 0.0388], ["O", 0.4265, 0.607, 0.9288], ["O", 0.7406, 0.1703, 0.4272], ["Ge", 0.077, 0.8158, 0.496], ["O", 0.4659, 0.3807, 0.0052], ["O", 0.3571, 0.5251, 0.7466], ["O", 0.8226, 0.3449, 0.7632], ["O", 0.5228, 0.4594, 0.5984], ["Ga", 0.3379, 0.7814, 0.4831], ["Ga", 0.398, 0.4856, 0.5182], ["O", 0.0968, 0.4292, 0.4612], ["Ga", 0.2233, 0.2815, 0.9432], ["O", 0.4397, 0.8466, 0.5698], ["O", 0.2125, 0.4344, 0.251], ["Ge", 0.7121, 0.3917, 0.8473], ["O", 0.839, 0.8713, 0.8442], ["O", 0.9752, 0.1666, 0.383], ["O", 0.1155, 0.2232, 0.605], ["O", 0.4305, 0.3222, 0.2258], ["O", 0.181, 0.6664, 0.9498], ["O", 0.9009, 0.0395, 0.0027], ["O", 0.9253, 0.5247, 0.6026], ["O", 0.1224, 0.2053, 0.2216], ["Ge", 0.872, 0.7379, 0.893], ["Ge", 0.3577, 0.4471, 0.256], ["Ge", 0.4389, 0.2659, 0.0945], ["Ge", 0.3882, 0.1722, 0.4034], ["O", 0.961, 0.7549, 0.006], ["O", 0.9265, 0.5536, 0.3614], ["Ga", 0.1887, 0.319, 0.5113], ["Ge", 0.5095, 0.5352, 0.7155], ["O", 0.5507, 0.8179, 0.8349], ["Ga", 0.2901, 0.3927, 0.7397], ["O", 0.3971, 0.0257, 0.4491], ["Ga", 0.7834, 0.9877, 0.9148], ["O", 0.0794, 0.2163, 0.0031], ["O", 0.611, 0.4982, 0.8135], ["O", 0.1588, 0.8028, 0.1342], ["Ga", 0.6206, 0.1618, 0.5222], ["Ge", 0.4643, 0.7979, 0.7208], ["O", 0.8944, 0.1506, 0.6022], ["Ge", 0.2719, 0.9448, 0.004], ["O", 0.2964, 0.389, 0.5872], ["O", 0.6299, 0.2792, 0.8816], ["O", 0.2045, 0.4203, 0.0041], ["O", 0.1338, 0.9604, 0.9624], ["O", 0.7731, 0.4386, 0.9646], ["O", 0.7329, 0.0367, 0.175], ["O", 0.6364, 0.9778, 0.982], ["Ge", 0.1469, 0.4605, 0.1267], ["O", 0.4107, 0.942, 0.7365], ["O", 0.3719, 0.5463, 0.1452], ["O", 0.8658, 0.356, 0.4671], ["Ge", 0.0249, 0.034, 0.3589], ["Ge", 0.0201, 0.2543, 0.1346], ["Ga", 0.4189, 0.9632, 0.3022], ["O", 0.3415, 0.6346, 0.5362], ["O", 0.0673, 0.5899, 0.139], ["O", 0.5268, 0.6722, 0.6787], ["Ge", 0.8646, 0.2123, 0.4739], ["O", 0.5813, 0.0267, 0.5806], ["O", 0.759, 0.1032, 0.811], ["O", 0.3602, 0.1262, 0.639], ["O", 0.8104, 0.5685, 0.148], ["Ge", 0.1121, 0.2232, 0.7446]]}, "run_times": ["r²SCAN and HSE06 on the channel's crystal in our DFT code (8 atoms): 8 s on 16 vCPUs (Intel Xeon).", "melt, quench and vibrations of the glass with PET-MAD, 6 runs (112 atoms): 1,883 to 3,172 s each on 4 vCPUs (AMD EPYC).", "r²SCAN relaxation of the glass in our DFT code, 6 runs (112 atoms): 170 to 503 s each on 16 vCPUs (AMD EPYC, Intel Xeon).", "levels of the glass in our DFT code, once with HSE06 and twice with dielectric-dependent PBE0, 6 runs (112 atoms): 434 to 572 s each on 16 vCPUs (AMD EPYC).", "melt and quench of the insulator on the channel with PET-MAD, 10 runs (292 atoms): 1,064 to 2,584 s each on 16 vCPUs (AMD EPYC).", "r²SCAN relaxation of the stack in our DFT code, 10 runs (388 atoms): 235 to 606 s each on 16 vCPUs (AMD EPYC, Intel Xeon)."]}